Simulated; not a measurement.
{"material": "amorphous SiO₂/largely crystalline HfO₂ with an oxide layer of 50% Al and 50% Be, at 3.6×10¹⁴ cations/cm²", "family": "thinner and thicker dipole layers between amorphous silica and largely crystalline hafnia", "design": {"dopant": "Be", "codopant": "Al", "share": 50, "cations": 4}, "added_cations_1e14_per_cm2": {"Al": 1.81, "Be": 1.81}, "method": "Learned potentials made this structure. NEP89 quenched the two films, and PET-MAD relaxed them, and then, with every mass set to 25 u, melted the middle of the stack at 5000 K, held it at 3200 K for 4.5 ps, cooled it to 1400 K in 9 ps and then to 100 K, and relaxed it. r²SCAN at 500 eV (PAW, Γ point, dipole correction) then relaxed it for up to 12 steps, towards 0.12 eV/Å. Atoms tagged 0 stayed where the potentials put them, and those tagged 2 moved as one body. The undoped stacks' and crystalline oxides' values were calculated beforehand in the DFT code, with the same PAW files. A threshold shift is the vacuum step of a blank, which is the same stack with a layer of HfO₂, less this stack's. The blank's layer has as many cations as this one. What HSE06 adds to the blank is taken from a blank with eight. No cell was tested for whether bonds still join the silica to the hafnia.", "check_against_measurements": "At this dose the method failed its check. With La, Al and Y, mean shifts from the blank were 0.165 V off, where predicting no shift gives 0.166, though the three came out in the measured order. From the stack with no layer, which wasn't the check's zero, they were 0.05 V off. The measured values were interpolated or scaled from other doses, and the other elements and quantities are unchecked at this one. Measured with Al alone, in other stacks: +40 mV for each 10¹⁴/cm² (Suarez-Segovia et al., IEEE Electron Device Letters), and +0.12 V for 0.56 nm of its oxide (Zheng et al., IEEE Transactions on Electron Devices, 2022). No measured shift was compared for Be.", "limits": "There is no silicon channel, gate metal or fixed charge, and the layer was put at the interface by hand. The potentials have no explicit long-range electrostatics. PET-MAD's energies favour large dipoles more than r²SCAN's do, so it probably exaggerates differences between layers. The slab's free faces can set its gap. The melt's height is fixed by an assumed volume for each oxide, which the added thickness mostly repeats.", "note": "This is one small glass. Its step scatters from glass to glass by 0.6 to 1.2 V, depending on the layer, so only the mean of many is a prediction. A state's shares are as the DFT code divides it among the atoms, and another division would give other shares.", "zero_of_the_shifts": "The blank only adds HfO₂ to HfO₂, which should shift nothing, yet its vacuum step lies 0.21 ± 0.05 V from that of the stack with no layer, for an unknown cause. So the zero of these shifts is unsure by about that much, and those from the blank were mostly more negative than the measured ones.", "threshold_shift_of_all_cells_V": {"mean": 0.135, "standard_error": 0.071, "cells": 126, "mean_from_the_stack_with_no_layer": 0.341}, "r2SCAN": {"vacuum_step_hafnia_less_silica_eV": -2.543, "slab_gap_eV": 3.841, "highest_filled_state_shares": {"O": 0.96, "Si": 0.03, "Hf": 0.0, "Al": 0.0, "Be": 0.0}, "lowest_empty_state_shares": {"O": 0.38, "Si": 0.0, "Hf": 0.62, "Al": 0.0, "Be": 0.0}, "threshold_shift_V": 0.227, "largest_force_left_eV_per_angstrom": 0.101, "dopants": {"Al": {"effective_coordination_number": 3.92, "oxygen_bond_angstrom": 1.745, "share_of_its_oxygens_on_Si": 0.38, "share_of_its_oxygens_on_Hf": 0.75}, "Be": {"effective_coordination_number": 3.73, "oxygen_bond_angstrom": 1.644, "share_of_its_oxygens_on_Si": 0.25, "share_of_its_oxygens_on_Hf": 0.88}}, "Si_O_Si_bridges": 43, "oxygens_on_one_Si": 10, "O_O_bonds": 0}, "structure_from_the_learned_potentials": {"cell_angstrom": [10.5, 10.5, 27.0], "elements": "O O Si O Si O O O O O Si Si O O O O O O O Si O O Si O O O O O Si O O O O Si O Si O Si O O Si O O O Si O O O Si O Si Si Si Si Si O O O O O O O O O Si Si Si Si O Si O Si Hf O O O Hf Hf O O O O O O Hf Hf O O O O O O O O O O O O O O O Hf Hf O O Hf Hf O O Hf Hf O O O Hf O O Hf Hf Hf O Hf O O O O O Hf O O Hf Hf O Hf O O O O Hf Hf O O Hf Hf Al Be Al Be O O O O O", "tags": "000100110111100000111011001101010000010101100100101111111100111110000000112212212121222121111221222222112111122221221122112121122211211112121112111111111", "positions_angstrom": [[3.497, 2.172, 6.173], [4.709, 10.22, 8.5], [0.591, 2.062, 8.535], [7.374, 2.537, 9.12], [2.102, 1.363, 6.184], [1.678, 7.81, 5.076], [0.809, 2.124, 10.146], [3.011, 3.249, 11.282], [9.574, 1.588, 8.192], [8.588, 0.727, 10.559], [6.839, 3.961, 9.624], [9.105, 5.626, 10.979], [5.515, 3.873, 10.537], [1.025, 2.388, 5.518], [9.637, 4.157, 6.266], [4.038, 8.484, 5.728], [7.383, 0.137, 8.142], [5.687, 0.768, 6.333], [4.548, 7.532, 10.9], [4.078, 4.444, 11.01], [10.387, 5.728, 9.941], [10.448, 8.305, 8.808], [4.54, 1.013, 9.481], [8.006, 4.524, 10.584], [1.365, 6.654, 7.456], [8.922, 6.267, 7.887], [8.529, 7.112, 10.424], [2.296, 7.765, 9.722], [2.509, 8.99, 5.834], [9.255, 9.948, 12.877], [2.26, 10.498, 5.308], [3.036, 0.952, 10.011], [4.19, 7.248, 8.104], [8.236, 1.189, 9.01], [9.948, 6.637, 5.541], [6.011, 10.142, 7.475], [7.526, 5.428, 5.847], [3.713, 6.981, 9.632], [5.747, 3.474, 6.248], [3.07, 7.465, 13.25], [4.978, 2.168, 6.788], [2.015, 9.73, 14.4], [9.575, 5.433, 12.476], [4.911, 2.234, 8.431], [9.001, 5.64, 6.395], [5.705, 7.519, 13.226], [5.216, 6.1, 6.208], [1.629, 1.094, 7.732], [9.977, 2.724, 14.206], [0.963, 3.523, 7.895], [4.393, 7.011, 12.467], [9.592, 6.966, 9.169], [5.491, 1.144, 12.482], [2.175, 1.892, 10.994], [2.763, 0.471, 13.62], [3.522, 5.38, 9.8], [4.259, 5.364, 12.324], [1.895, 1.073, 12.368], [6.573, 4.87, 8.301], [2.074, 9.091, 7.386], [5.256, 2.542, 13.248], [5.427, 1.078, 10.839], [0.876, 3.574, 14.257], [4.286, 0.185, 13.1], [8.571, 0.763, 12.193], [6.244, 4.941, 6.694], [4.938, 7.596, 6.736], [1.471, 7.997, 8.382], [6.199, 8.6, 7.008], [1.042, 6.544, 5.857], [1.518, 5.007, 5.573], [0.704, 3.779, 6.293], [9.835, 8.884, 17.948], [4.38, 5.45, 18.312], [6.366, 6.558, 20.109], [9.866, 4.035, 19.919], [6.172, 2.412, 18.002], [8.116, 5.443, 20.401], [8.112, 9.322, 21.855], [8.288, 10.483, 18.118], [6.366, 4.034, 19.918], [8.149, 5.298, 18.304], [2.866, 6.558, 20.111], [10.034, 1.453, 15.284], [4.615, 5.444, 20.401], [1.114, 0.196, 20.387], [8.119, 6.883, 21.921], [8.324, 7.047, 14.44], [9.865, 1.315, 20.101], [2.613, 1.554, 14.842], [4.961, 7.989, 18.104], [7.039, 0.717, 12.77], [4.276, 2.566, 18.215], [4.613, 9.323, 21.859], [4.616, 6.882, 21.924], [1.225, 5.071, 18.222], [6.363, 9.286, 19.906], [4.614, 4.069, 21.87], [9.866, 6.561, 20.099], [4.613, 1.627, 21.916], [9.866, 9.289, 19.904], [6.366, 8.033, 21.492], [9.265, 8.853, 14.475], [5.702, 0.406, 17.843], [2.866, 9.284, 19.905], [6.241, 6.06, 17.704], [9.712, 4.234, 17.747], [8.512, 2.607, 17.68], [6.591, 1.97, 15.922], [1.114, 5.443, 20.4], [9.866, 8.031, 21.486], [1.116, 4.069, 21.872], [1.115, 1.627, 21.918], [3.484, 3.917, 15.669], [2.866, 8.032, 21.492], [2.864, 1.31, 20.1], [8.064, 7.894, 17.976], [1.439, 0.534, 16.396], [9.865, 2.777, 21.499], [6.365, 2.776, 21.498], [1.538, 2.624, 16.875], [8.323, 1.059, 16.329], [8.114, 4.069, 21.874], [0.34, 7.486, 14.292], [2.864, 4.034, 19.916], [0.933, 7.679, 18.141], [6.221, 7.249, 16.136], [4.614, 0.194, 20.386], [1.11, 6.882, 21.922], [6.365, 1.31, 20.103], [5.428, 3.52, 14.981], [2.987, 3.92, 17.695], [8.115, 1.627, 21.92], [2.986, 8.242, 17.869], [0.775, 0.074, 18.254], [2.34, 7.145, 16.204], [10.267, 5.726, 16.415], [1.114, 9.322, 21.858], [9.81, 5.638, 14.401], [8.115, 0.197, 20.386], [6.301, 5.056, 14.358], [10.319, 9.57, 16.084], [6.553, 9.14, 17.466], [2.865, 2.776, 21.496], [2.064, 7.912, 14.553], [2.141, 3.054, 15.186], [6.554, 6.75, 14.483], [1.04, 6.413, 17.133], [7.689, 9.697, 15.65], [2.982, 9.895, 16.939], [8.962, 3.814, 14.89], [6.107, 4.211, 16.925], [9.375, 2.074, 12.827]]}, "structure_after_r2SCAN": {"cell_angstrom": [10.5, 10.5, 27.0], "elements": "O O Si O Si O O O O O Si Si O O O O O O O Si O O Si O O O O O Si O O O O Si O Si O Si O O Si O O O Si O O O Si O Si Si Si Si Si O O O O O O O O O Si Si Si Si O Si O Si Hf O O O Hf Hf O O O O O O Hf Hf O O O O O O O O O O O O O O O Hf Hf O O Hf Hf O O Hf Hf O O O Hf O O Hf Hf Hf O Hf O O O O O Hf O O Hf Hf O Hf O O O O Hf Hf O O Hf Hf Al Be Al Be O O O O O", "tags": "000100110111100000111011001101010000010101100100101111111100111110000000112212212121222121111221222222112111122221221122112121122211211112121112111111111", "positions_angstrom": [[3.497, 2.172, 6.173], [4.709, 10.22, 8.5], [0.591, 2.062, 8.535], [7.368, 2.529, 9.07], [2.102, 1.363, 6.184], [1.678, 7.81, 5.076], [0.829, 2.134, 10.144], [3.007, 3.285, 11.309], [9.574, 1.588, 8.192], [8.634, 0.798, 10.546], [6.841, 3.939, 9.595], [9.169, 5.521, 10.926], [5.512, 3.83, 10.496], [1.025, 2.388, 5.518], [9.637, 4.157, 6.266], [4.038, 8.484, 5.728], [7.383, 0.137, 8.142], [5.687, 0.768, 6.333], [4.632, 7.516, 10.795], [4.106, 4.435, 10.994], [10.428, 5.665, 9.873], [10.448, 8.305, 8.808], [4.576, 1.011, 9.46], [8.013, 4.475, 10.562], [1.365, 6.654, 7.456], [8.922, 6.267, 7.887], [8.606, 7.041, 10.47], [2.294, 7.75, 9.725], [2.509, 8.99, 5.834], [9.482, 10.066, 12.718], [2.26, 10.498, 5.308], [3.093, 0.995, 10.024], [4.19, 7.248, 8.104], [8.236, 1.189, 9.01], [9.948, 6.637, 5.541], [6.011, 10.142, 7.475], [7.526, 5.428, 5.847], [3.706, 6.966, 9.604], [5.747, 3.474, 6.248], [3.294, 7.504, 13.164], [4.978, 2.168, 6.788], [2.117, 9.697, 14.244], [9.68, 5.203, 12.401], [4.911, 2.234, 8.431], [9.001, 5.64, 6.395], [5.921, 7.527, 13.006], [5.216, 6.1, 6.208], [1.629, 1.094, 7.732], [10.171, 2.672, 14.204], [0.963, 3.523, 7.895], [4.566, 7.014, 12.349], [9.62, 6.94, 9.166], [5.6, 1.081, 12.368], [2.201, 1.924, 10.977], [2.904, 0.424, 13.485], [3.512, 5.375, 9.813], [4.398, 5.355, 12.304], [1.956, 1.052, 12.321], [6.573, 4.87, 8.301], [2.074, 9.091, 7.386], [5.305, 2.519, 13.021], [5.56, 1.004, 10.744], [1.101, 3.408, 14.061], [4.411, 0.101, 12.965], [8.655, 0.843, 12.162], [6.244, 4.941, 6.694], [4.938, 7.596, 6.736], [1.471, 7.997, 8.382], [6.199, 8.6, 7.008], [1.042, 6.544, 5.857], [1.518, 5.007, 5.573], [0.704, 3.779, 6.293], [9.977, 8.715, 17.687], [4.495, 5.472, 18.041], [6.476, 6.514, 19.814], [9.976, 3.99, 19.624], [6.361, 2.62, 17.687], [8.226, 5.398, 20.106], [8.221, 9.277, 21.559], [8.529, 10.318, 17.857], [6.476, 3.989, 19.622], [8.236, 5.227, 18.014], [2.975, 6.513, 19.815], [10.144, 1.332, 15.193], [4.725, 5.399, 20.106], [1.224, 0.151, 20.091], [8.228, 6.838, 21.626], [8.541, 7.122, 14.16], [9.974, 1.27, 19.806], [2.854, 1.477, 14.723], [5.149, 8.024, 17.8], [7.135, 0.678, 12.738], [4.45, 2.499, 17.95], [4.723, 9.278, 21.563], [4.725, 6.838, 21.629], [1.329, 5.007, 17.889], [6.472, 9.241, 19.61], [4.723, 4.024, 21.575], [9.975, 6.516, 19.804], [4.723, 1.582, 21.62], [9.976, 9.244, 19.608], [6.476, 7.988, 21.196], [9.527, 8.892, 14.238], [6.33, 0.587, 17.217], [2.975, 9.239, 19.609], [6.381, 6.141, 17.45], [9.807, 4.23, 17.354], [8.563, 2.559, 17.517], [6.798, 2.215, 15.484], [1.224, 5.398, 20.104], [9.976, 7.986, 21.191], [1.226, 4.025, 21.576], [1.224, 1.582, 21.622], [3.631, 3.912, 15.418], [2.975, 7.987, 21.196], [2.974, 1.265, 19.804], [8.139, 7.784, 17.732], [1.59, 0.458, 16.198], [9.975, 2.732, 21.204], [6.475, 2.731, 21.202], [1.712, 2.556, 16.662], [8.28, 1.049, 16.142], [8.224, 4.024, 21.578], [0.549, 7.412, 13.963], [2.973, 3.989, 19.62], [1.143, 7.62, 18.039], [6.398, 7.254, 15.83], [4.723, 0.149, 20.09], [1.22, 6.837, 21.626], [6.474, 1.266, 19.808], [5.594, 3.633, 14.631], [3.135, 3.856, 17.423], [8.224, 1.582, 21.624], [3.149, 8.186, 17.647], [0.928, -0.01, 18.013], [2.439, 7.112, 16.008], [10.297, 5.995, 16.28], [1.224, 9.277, 21.562], [9.969, 5.718, 14.246], [8.225, 0.152, 20.09], [6.73, 5.037, 14.048], [10.608, 9.351, 15.875], [6.774, 9.117, 17.135], [2.975, 2.731, 21.2], [2.207, 7.894, 14.392], [2.353, 2.968, 14.982], [6.812, 6.742, 14.204], [1.179, 6.419, 16.959], [7.95, 9.632, 15.372], [3.183, 9.856, 16.754], [9.403, 3.832, 15.148], [6.186, 4.33, 16.61], [9.343, 2.181, 12.874]]}, "run_times": ["melt and quench of 2 cells with the learned potential PET-MAD, 64 runs (153 atoms): 2,022 to 5,559 s each on 4 vCPUs (AMD EPYC, Intel Xeon).", "r²SCAN relaxation, 128 runs (153 atoms): 87 to 717 s each on 16 vCPUs (AMD EPYC, Intel Xeon).", "HSE06 single point, 4 runs (153 atoms): 352 to 826 s each on 16 vCPUs (AMD EPYC, Intel Xeon)."]}